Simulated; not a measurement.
{"step": "SiH3N(C(CH3)(NCH3))(CH3)* → SiH2N(C(CH3)(NCH3))(CH3)* + H*", "face": "CoSi₂(111)", "about": "Part of a network of reactions for the thermal atomic layer deposition of CoSi2 on itself. The slab was cut from the crystal at rev-vdW-DF2's lattice (a = 5.349 Å), and is 10.7 Å thick, with its lowest 50% of atoms held and Si outermost. In rev-vdW-DF2 it had the lowest surface energy of 18 endings of 9 low-index faces that aren't polar, each in its smallest cell, at chemical potentials midway between those of the film's equilibria with its two neighbouring solids. In rev-vdW-DF2's tests of this slab with Cl, CO and an adatom, a finer k-mesh than the energies' moved an energy of adsorption by up to 0.02 eV (1.6%), a wider cell (where the site was the same) by 0.01 eV (1.2%), and more held layers by 0.09 eV (7.5%), where the percentages are of those energies' mean size.", "method": "Plane-wave PAW DFT in our DFT code. rev-vdW-DF2 made the structures and vibrations, from starts that learned potentials proposed, and r²SCAN+rVV10, optB88-vdW and RPBE are single points on those structures. optB88-vdW is close kin to rev-vdW-DF2, so their agreement shows little, and RPBE has no dispersion, so it binds large fragments too weakly. A star marks what is adsorbed. Each fragment is alone in its cell on a clean face, where a film that grows is crowded and rough. Energies are electronic, with no zero-point energy unless they say so. The slab is Co36Si72, with its lowest 54 atoms held, in a cell of 1.12 nm² by 30 Å, with a dipole correction. Its k-mesh is 2×2 shifted for structures and 3×3 shifted for energies, which are extrapolated from a Gaussian smearing of 0.2 eV. Each energy had a search for lower electronic states. rev-vdW-DF2's also tested for a magnet, and the other methods have spin only where it found one. Wavenumbers are with the slab held still, so by the reduced mass the stretch of a bond to one of its atoms is too low, by up to about half where that atom is much the lighter. Reactants and products are each at their lowest found, and apart, from runs that aren't among those timed here. For a metal complex that any cycle doses, a whole silane, H2, O2, O3 and N2O, that is only among the forms in which it lands from the gas. Free molecules and solids were relaxed in rev-vdW-DF2 too, in cells and meshes of their own, and each method has one cutoff for them and the slab. Atoms count as bonded within 1.22 times the sum of their covalent radii plus 0.1 Å, and hollows of different stacking aren't told apart.", "search": "The learned potential PET-MAD began 18 scans and 40 guesses with the bonds half made, and refined the lowest, which it also tried at 24 other places. Another learned potential climbed from 32 copies of the lowest tops. DFT tried 4 of the lowest paths, and a lower one may exist. Moves between sites and conformers are taken to be faster than the step. One calculator jumped between all these structures, which is the likely cause of any warning on its trajectory's energy.", "known_errors": ["Against 15 barriers of small molecules on Ru, Rh, Ir and NiAl, derived from measurements (three are those of functionals that match molecular beams, one of them RPBE), the mean absolute error was 0.41 eV (46% of the mean size) in rev-vdW-DF2, 0.50 (55%) in r²SCAN+rVV10, 0.35 (39%) in optB88-vdW and 0.16 (18%) in RPBE. On average rev-vdW-DF2 put the 7 from the gas 0.56 eV (77%) too low, the 5 splittings on the surface 0.29 eV (31%) too low and the 3 recombinations 0.28 eV (22%) too high. In rev-vdW-DF2, 29 differences between them of over 0.2 eV (0.87 on average) were 58% off, and 86% had the right sign. So rev-vdW-DF2 missed our pass mark (0.2 eV and 25%, with differences under 50% off and 85% right in sign). RPBE met it. Trends between faces are barely tested. No measured case had a halogen, a precursor or a large ligand, or was on Mo or a silicide.", "A random 162 steps were searched again on PET-MAD alone, about three times as hard and from another seed. In rev-vdW-DF2 its top was over 0.1 eV lower (about 14% of a typical barrier) in 24, and that much higher in 11. Only 10 of the lower ones were converged saddles that lead to the products, and those were at most 0.5 eV lower.", "As a test of the program alone, VASP made r²SCAN+rVV10 single points on the same structures for 1099 steps of smaller fragments without spin. Its barriers differed from our DFT code's by a mean 0.004 eV (0.6% of their mean size), and by at most 0.03."], "outcome": "The top is a saddle that was converged on DFT's forces, with a negative curvature along its mode. DFT relaxations from its two sides gave the structures before and after it. Those could stop at 0.05 eV/Å, so either may be a shelf and no true minimum. The saddle's mode hardly changes the reacting Si–H distance, so it's mainly another motion, such as a turn, a slide or an approach to the slab.", "top_above_the_reactants_eV": {"rev-vdW-DF2": 0.43, "r²SCAN+rVV10": 0.42, "optB88-vdW": 0.48, "RPBE": 0.52, "range": "0.10 eV, 22% of their mean size (0.06 eV without RPBE)"}, "top_above_the_free_molecule_eV": {"rev-vdW-DF2": -0.67, "r²SCAN+rVV10": -0.83, "optB88-vdW": -0.69, "RPBE": 0.84, "range": "1.67 eV, 220% of their mean size (0.16 eV without RPBE)", "signs": "differ, but only by RPBE's"}, "reaction_energy_eV": {"rev-vdW-DF2": -1.58, "r²SCAN+rVV10": -1.9, "optB88-vdW": -1.41, "RPBE": -1.52, "range": "0.49 eV, 31% of their mean size (0.49 eV without RPBE)", "signs": "agree"}, "rates": {"about": "By transition-state theory, at kT/h over the highest in free energy of the top and the two sides, with no tunnelling, diffusion or count of equivalent paths. Where two fragments meet, a constant is per site, and is to be multiplied by both coverages. The adsorbate's atoms vibrate harmonically on a rigid slab, with imaginary modes and those under 50 cm⁻¹ raised to that, which understates the entropy of what is loosely bound.", "°C": [200, 300, 400], "forward": {"rev-vdW-DF2_zero_point_change_to_the_top_eV": -0.02, "rev-vdW-DF2_prefactor_over_the_top_at_300_°C_per_s": "1.4e+12", "log10_rate_constant_per_s": {"rev-vdW-DF2": [7.8, 8.5, 9.1], "r²SCAN+rVV10": [7.8, 8.6, 9.1], "optB88-vdW": [7.2, 8.1, 8.7], "RPBE": [6.8, 7.7, 8.4], "range": [1.0, 0.9, 0.7], "range_without_RPBE": [0.6, 0.5, 0.4]}}, "backward": {"rev-vdW-DF2_zero_point_change_to_the_top_eV": 0.0, "rev-vdW-DF2_prefactor_over_the_top_at_300_°C_per_s": "9.9e+12", "log10_rate_constant_per_s": {"rev-vdW-DF2": [-8.5, -4.7, -2.1], "r²SCAN+rVV10": [-11.8, -7.4, -4.4], "optB88-vdW": [-7.3, -3.7, -1.2], "RPBE": [-8.8, -5.0, -2.3], "range": [4.5, 3.7, 3.2], "range_without_RPBE": [4.5, 3.7, 3.2]}}, "from_the_gas": {"about": "Of an ideal gas that is trapped at every collision, and then either leaves or takes this step, on 15 sites a nm².", "collisions_per_site_and_s_at_10_Pa": [7500.0, 6800.0, 6300.0], "log10_chance_per_collision": {"rev-vdW-DF2": [-0.7, -1.7, -2.4], "r²SCAN+rVV10": [0.0, -0.4, -1.2], "optB88-vdW": [-0.5, -1.5, -2.3], "RPBE": [-16.7, -15.0, -13.7], "range": [16.7, 14.6, 12.5], "range_without_RPBE": [0.7, 1.3, 1.2]}}}, "in_rev-vdW-DF2": {"apart": {"SiH3N(C(CH3)(NCH3))(CH3)*": "N to 1 Si", "SiH2N(C(CH3)(NCH3))(CH3)*": "N to 1 Si; Si to 1 Co and 2 Si", "H*": "H to 1 Co and 1 Si"}, "along_the_path": {"before": {"eV_against_the_top_on_the_structures_mesh": -0.43, "parting_Si16–H19_Å": 1.48, "bonded": "N to 1 Si"}, "top": {"eV_against_the_top_on_the_structures_mesh": 0.0, "parting_Si16–H19_Å": 1.53, "bonded": "N to 1 Si; Si to 1 Si"}, "after": {"eV_against_the_top_on_the_structures_mesh": -1.64, "parting_Si16–H19_Å": 2.54, "bonded": "N to 1 Si; Si to 1 Co and 3 Si; H to 1 Si"}}, "at_the_top": {"bonds_to_the_slab_Å": {"N5–Si(s)": [1.86], "Si16–Si(s)": [2.8]}, "own_bonds_Å": {"C1–N5": 1.47, "N5–C6": 1.36, "C6–C7": 1.5, "C6–N11": 1.32, "N11–C12": 1.47, "N11–Si16": 1.93, "Si16–H17": 1.5, "Si16–H18": 1.51, "Si16–H19": 1.53}, "bader_charge_e": -0.34, "bader_charges_e": {"C1": 0.31, "N5": -1.36, "C6": 1.02, "C7": 0.01, "N11": -1.35, "C12": 0.32, "Si16": 2.42}, "work_function_eV": {"clean": 5.15, "with_it": 4.05}, "largest_move_of_a_slab_atom_Å": 0.15, "wavenumbers_cm-1": "115i 55 63 84 106 115 140 162 210 246 255 265 289 305 343 414 420 498 539 578 627 693 820 825 920 963 989 1022 1037 1080 1094 1104 1120 1146 1336 1342 1388 1405 1410 1424 1429 1435 1445 1451 1514 1868 2057 2124 2896 2931 2945 2986 2996 3004 3025 3031 3073", "structure_Å": "C1 0.00 0.00 2.61; H2 -0.03 0.09 3.70; H3 1.04 -0.16 2.28; H4 -0.58 -0.88 2.31; N5 -0.62 1.18 1.98; C6 -0.43 2.37 2.61; C7 0.85 2.62 3.37; H8 1.54 1.78 3.29; H9 1.35 3.50 2.95; H10 0.64 2.83 4.43; N11 -1.34 3.32 2.54; C12 -1.03 4.65 3.07; H13 -1.80 5.36 2.73; H14 -1.02 4.65 4.17; H15 -0.06 5.02 2.70; Si16 -3.23 2.99 2.35; H17 -3.17 1.56 2.79; H18 -3.48 3.90 3.52; H19 -4.61 3.11 1.69; Si(s) -0.89 1.11 0.14; Si(s) -2.76 4.41 -0.02"}}, "notes": ["SiH3N(C(CH3)(NCH3))(CH3)* is taken as it lands from the gas, with no full bond from its Si to the slab. A form with one may be much lower, and may be the one in which it lands on another face.", "In RPBE the reactant lies above the free molecule at this structure, so that method's rates here mean little."], "run_times": ["a search for a fragment's poses with the learned potential PET-MAD (127 atoms): 1,756 s on 16 vCPUs (AMD EPYC).", "a search for a step's saddles with the learned potential PET-MAD (127 atoms): 3,396 s on 16 vCPUs (AMD EPYC).", "rev-vdW-DF2 search for a saddle and its ends in our DFT code, with the learned potential PET-MAD choosing the steps, 2 runs (127 atoms): 1,211 to 1,608 s each on 16 vCPUs (AMD EPYC).", "rev-vdW-DF2 relaxation of a slab in our DFT code (108 atoms): 32 s on 16 vCPUs (AMD EPYC).", "rev-vdW-DF2 single point on a slab in our DFT code, with a search for lower electronic states, 3 runs (108 to 127 atoms): 27 to 418 s each on 16 vCPUs (AMD EPYC).", "r²SCAN+rVV10 single point on a slab in our DFT code, with a search for lower electronic states, 2 runs (108 to 127 atoms): 159 to 191 s each on 16 vCPUs (AMD EPYC).", "optB88-vdW single point on a slab in our DFT code, with a search for lower electronic states, 2 runs (108 to 127 atoms): 43 to 101 s each on 16 vCPUs (AMD EPYC).", "RPBE single point on a slab in our DFT code, with a search for lower electronic states, 2 runs (108 to 127 atoms): 38 to 77 s each on 16 vCPUs (AMD EPYC).", "searches for saddles and their ends with a learned potential, and not DFT (127 atoms): 27 s on one shared H100.", "rev-vdW-DF2 force constants of an adsorbate by finite differences in our DFT code, 4 runs (127 atoms): 454 to 948 s each on 16 vCPUs (AMD EPYC)."]}